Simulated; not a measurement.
{"material": "amorphous Si₃₆Se₅₅Te₉", "family": "infrared chalcogenide glasses", "design": {"base": "Se", "second": "Te", "second_percent": 9, "third": "Si", "third_percent": 36, "fourth": null, "fourth_percent": 0}, "nominal_atomic_percent": {"Se": 55.0, "Si": 36.0, "Te": 9.0}, "method": "One cell of this glass, which learned potentials quenched from the melt and DFT then relaxed. One cell's values scatter about the glass's. The melts were cooled under a load, which was chosen to bring six trial glasses near their measured densities. So fast a quench leaves more disorder than a real glass has, and the composition may really crystallise or unmix. VASP then calculated the cells in r²SCAN+rVV10 at one k-point, without spin. A cell counts as relaxed if no force is over 0.15 eV/Å. A learned potential proposes how the ions follow a strain or a field, and directions in which it slides are pinned. That can leave one cell's modulus a fifth too high. The moduli are Voigt's averages, an upper bound. Neighbours are counted within 0.4 Å of the sum of their covalent radii but not across four-membered rings, and their means are over the atoms. The mean bond length averages each kind of bond's median. The formation energy is from the elements' crystals and molecules, whose runs had their own cutoff and k-meshes, with no correction. The electrons' responses are plain r²SCAN's. The spectrum is of independent electrons on a finer mesh, with the empty bands raised by HSE06's shift. Tauc's line is fitted where α is 100,000 to 400,000 per cm. The index is at 1550 nm, from that spectrum alone. The index leaves out the defects' absorption, below the Tauc gap or under 0.25 eV in r²SCAN. A nearly gapless cell's index can be a fifth from the others'.", "check_against_measurements": {"summary": "Against measurements on chalcogenide films and glasses, this method's mean error, and its root-mean-square error in a change, were: density 3% low and 4% (32 cases, and 1 with no value); Young's modulus 14% low and 20% (32 cases); index 7% high and 11% (18 cases); dielectric constant κ 4% high and 24% (8 cases, and 2 with no value); Tauc gap 22% low and 29% (27 cases). Over amorphous materials of all sorts, they were 1% high and 2% for 50 bond lengths, and 1% high and 13% for 53 coordination numbers. Between like materials the Tauc gap did no better than predicting no change. There were too few cases to judge dielectric constant κ. No formation energy or thermal conductivity was compared.", "properties": {"density": {"bar": "met", "least_change_taken_as_resolved": "10%"}, "Young's modulus": {"bar": "missed, with an error in a change of 20%, against a bar of 13% and 44% for predicting no change", "least_change_taken_as_resolved": "22%"}, "refractive index": {"bar": "missed, with an error in a change of 11%, against a bar of 3.5% and 22% for predicting no change", "least_change_taken_as_resolved": "13%"}, "mean bond length": {"bar": "missed, with an error in a change of 2.7% among films, against a bar of 2% and 22% for predicting no change", "least_change_taken_as_resolved": "4%"}, "mean coordination number": {"bar": "missed, with an error in a change of 13% (15% among films), against a bar of 10% and 69% for predicting no change", "least_change_taken_as_resolved": "17%"}}, "failed": {"Tauc gap, between like materials": "an error in a change of 29%, against a bar of 9% and 24% for predicting no change"}}, "atoms_in_the_cell": {"Se": 55, "Si": 36, "Te": 9}, "density_g_per_cm3": 3.415, "youngs_modulus_gpa": 15.899, "mean_coordination": 2.72, "mean_bond_length_angstrom": 2.337, "formation_energy_ev_per_atom": -0.296, "static_dielectric_constant": 6.72, "refractive_index": 2.252, "tauc_gap_ev": 2.135, "bulk_modulus_gpa": 11.816, "shear_modulus_gpa": 6.232, "electronic_dielectric_constant": 5.073, "hse06_gap_between_levels_at_gamma_ev": 1.438, "failures": [], "structure_from_the_learned_potential": {"cubic_cell_side_angstrom": 14.725, "positions_angstrom": {"Se": [[5.079, 3.339, 13.428], [14.397, 10.7, 9.024], [6.449, 1.113, 4.051], [10.44, 11.025, 7.533], [6.64, 8.9, 8.654], [9.606, 2.22, 6.98], [8.427, 11.149, 10.829], [5.922, 10.64, 3.356], [3.603, 10.577, 7.508], [5.947, 6.16, 6.873], [4.0, 14.024, 6.113], [12.279, 14.163, 7.537], [13.16, 9.498, 0.559], [8.314, 8.694, 5.498], [7.235, 12.125, 6.952], [10.294, 6.728, 0.888], [14.393, 0.579, 11.048], [9.451, 10.07, 2.348], [5.517, 13.504, 9.399], [2.17, 11.96, 2.484], [2.081, 13.308, 9.49], [12.975, 12.346, 3.345], [13.436, 5.133, 6.153], [9.416, 7.36, 10.382], [9.065, 14.174, 9.412], [7.119, 3.769, 1.884], [14.656, 6.915, 9.433], [7.162, 1.226, 11.619], [11.665, 3.667, 1.994], [9.757, 5.562, 4.812], [12.544, 7.175, 3.463], [1.157, 0.23, 3.695], [6.645, 0.277, 0.462], [3.618, 5.817, 1.835], [8.68, 4.533, 13.039], [0.665, 12.366, 6.038], [11.037, 13.031, 0.186], [2.214, 6.689, 6.183], [12.458, 8.998, 11.465], [12.956, 1.798, 5.071], [3.645, 3.817, 8.459], [3.515, 7.34, 9.589], [11.864, 8.082, 7.687], [3.889, 3.531, 5.029], [13.535, 0.691, 0.986], [0.895, 1.071, 7.369], [7.065, 7.288, 2.142], [11.781, 12.517, 11.178], [0.734, 4.138, 3.608], [11.143, 1.664, 12.781], [11.377, 4.844, 9.2], [0.727, 8.38, 3.235], [9.233, 11.908, 3.859], [10.264, 0.333, 2.937], [6.653, 4.778, 10.224]], "Si": [[13.292, 8.715, 9.326], [10.963, 5.659, 2.871], [7.769, 8.956, 10.617], [9.478, 3.27, 4.945], [12.961, 6.125, 8.149], [12.235, 14.718, 13.942], [5.61, 1.109, 13.291], [13.508, 13.69, 12.326], [5.705, 4.927, 4.934], [5.186, 6.59, 3.275], [11.316, 14.251, 9.583], [13.566, 10.912, 11.1], [2.948, 3.947, 3.009], [0.371, 8.265, 0.932], [8.732, 12.003, 8.694], [12.618, 2.936, 9.022], [7.911, 6.132, 11.595], [11.166, 2.261, 3.723], [3.808, 6.002, 7.726], [12.066, 13.986, 2.004], [1.77, 14.372, 5.81], [0.45, 12.801, 3.811], [5.9, 1.824, 1.951], [4.502, 9.422, 9.283], [2.405, 9.687, 2.499], [7.287, 3.259, 4.138], [7.656, 9.121, 3.354], [0.972, 4.767, 5.831], [1.597, 3.257, 7.538], [12.448, 7.418, 1.198], [6.903, 3.454, 12.048], [11.878, 1.687, 7.088], [3.793, 12.816, 8.062], [3.87, 12.961, 10.891], [8.835, 10.888, 5.897], [12.231, 1.347, 10.747]], "Te": [[0.273, 3.594, 9.618], [2.6, 9.059, 0.072], [6.648, 8.038, 12.668], [3.543, 14.353, 12.969], [4.141, 10.508, 11.541], [14.3, 6.039, 0.133], [4.246, 8.931, 4.259], [3.396, 1.962, 1.529], [0.334, 11.829, 12.906]]}}, "structure_relaxed_by_dft": {"cubic_cell_side_angstrom": 14.678, "positions_angstrom": {"Se": [[5.26, 3.05, 13.473], [13.967, 10.983, 9.075], [6.512, 1.083, 4.266], [10.529, 11.242, 6.735], [6.193, 9.294, 8.163], [9.637, 2.422, 7.196], [8.743, 10.848, 10.085], [5.682, 10.814, 1.975], [2.962, 10.478, 7.59], [5.908, 6.027, 6.918], [3.835, 13.935, 6.288], [12.267, 14.238, 7.78], [13.183, 9.373, 0.466], [7.964, 9.032, 4.885], [7.316, 12.41, 6.449], [10.402, 6.604, 0.892], [14.223, 0.585, 11.033], [9.335, 9.993, 1.838], [5.554, 12.865, 9.343], [2.634, 11.956, 3.029], [2.183, 13.43, 9.793], [13.214, 12.077, 2.93], [13.305, 5.083, 6.266], [8.936, 7.019, 9.351], [8.942, 14.101, 9.206], [7.175, 3.682, 2.009], [14.629, 7.24, 9.304], [7.568, 1.047, 11.835], [11.618, 3.636, 2.173], [9.639, 5.666, 4.842], [12.574, 7.175, 3.524], [1.111, 0.223, 3.817], [6.805, 0.125, 0.776], [3.585, 5.703, 1.891], [8.749, 4.659, 12.678], [0.367, 12.37, 6.104], [10.901, 13.266, 0.33], [2.06, 6.5, 6.296], [12.196, 9.002, 11.427], [12.99, 1.851, 5.305], [3.616, 3.637, 8.467], [3.55, 7.104, 9.6], [11.727, 8.182, 7.59], [3.92, 3.46, 5.069], [13.508, 0.815, 1.241], [0.799, 0.984, 7.595], [6.926, 7.194, 1.968], [11.509, 12.667, 11.446], [0.706, 3.989, 3.682], [11.272, 1.989, 12.982], [11.47, 5.037, 9.463], [0.759, 8.704, 3.341], [9.181, 11.981, 3.115], [10.367, 0.243, 3.404], [6.49, 4.35, 10.102]], "Si": [[13.07, 8.881, 9.277], [10.961, 5.697, 2.964], [7.633, 8.843, 9.864], [9.488, 3.37, 5.117], [12.913, 6.288, 8.156], [12.229, 0.215, 14.121], [5.959, 0.861, 13.445], [13.375, 13.767, 12.475], [5.703, 4.907, 4.92], [5.153, 6.608, 3.31], [11.126, 14.325, 9.731], [13.197, 10.99, 11.187], [2.937, 3.869, 3.073], [0.543, 8.36, 1.075], [8.878, 12.045, 8.085], [12.625, 3.102, 9.191], [7.791, 5.988, 11.052], [11.191, 2.289, 3.952], [3.751, 5.813, 7.696], [12.086, 13.946, 2.192], [1.603, 14.288, 5.954], [0.586, 12.665, 3.829], [5.963, 1.738, 2.141], [4.159, 9.288, 9.158], [2.825, 9.658, 2.846], [7.308, 3.245, 4.277], [7.225, 9.403, 2.633], [0.88, 4.6, 5.92], [1.531, 3.143, 7.649], [12.558, 7.326, 1.227], [7.036, 3.267, 12.023], [11.89, 1.809, 7.299], [3.603, 12.646, 8.162], [3.977, 12.63, 10.977], [8.775, 11.095, 5.216], [12.102, 1.493, 10.882]], "Te": [[0.328, 3.745, 9.75], [2.86, 9.129, 0.385], [6.778, 8.04, 12.1], [4.424, 13.511, 13.29], [3.791, 10.148, 11.513], [14.539, 6.025, 0.34], [4.338, 8.618, 4.62], [3.475, 1.835, 1.623], [0.125, 11.79, 12.965]]}}, "run_times": ["melt and quench on a learned NEP in LAMMPS, and an anneal on PET-MAD-S 1.6, 6 runs (100 atoms): 1,172 to 1,219 s each on 4 vCPUs (AMD EPYC).", "r²SCAN+rVV10 relaxation in VASP, 6 runs (100 atoms): 568 to 1,826 s each on 16 vCPUs (AMD EPYC, Intel Xeon).", "r²SCAN response to a field in VASP, 4 runs (100 atoms): 1,859 to 4,955 s each on 16 vCPUs (AMD EPYC, Intel Xeon).", "r²SCAN+rVV10 force constants in VASP, 4 runs (100 atoms): 650 to 988 s each on 16 vCPUs (AMD EPYC, Intel Xeon).", "r²SCAN+rVV10 elastic constants in VASP, 6 runs (100 atoms): 707 to 1,497 s each on 16 vCPUs (AMD EPYC, Intel Xeon).", "HSE06 levels in VASP, 4 runs (100 atoms): 179 to 211 s each on 16 vCPUs (AMD EPYC, Intel Xeon).", "r²SCAN optical spectrum in VASP, 4 runs (100 atoms): 378 to 912 s each on 16 vCPUs (AMD EPYC, Intel Xeon)."]}